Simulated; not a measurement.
{"formula": "LaCrReO6", "space_group": "P-31c", "property": "band gap", "method": {"name": "HSE06, without phonons or spin–orbit coupling", "program": "dft", "known_error": "In our tests on 44 magnetic insulators of 3d metals, HSE06 missed the measured gap, mostly an edge of absorption, by 0.7 eV on average, and was usually too wide."}, "notes": ["Whether the gap is direct is judged in the zone of the magnetic cell, which is twice as large as the crystal's primitive cell and folds its bands.", "Spin–orbit coupling, which is left out, may change this gap.", "An atomic sphere holds only a third to three quarters of a 4d or 5d ion's spin.", "The remaining notes are on the crystal's structure and ground state.", "The magnetic orders were compared without spin–orbit coupling, which is strong on Re, and can change which is lowest.", "r²SCAN+U can choose the wrong magnetic order, or give one to a crystal that really has none."], "caution": "Some of these results are doubtful; see the notes after them.", "values": {"band_gap_eV": 1.48, "gap_type": "direct", "least_direct_gap_eV": 1.48, "band_gap_with_spin_orbit_eV": null, "sizes_of_the_largest_moments_within_atomic_spheres_μB": {"Cr": 2.42, "Re": 0.43}}, "structure": {"cell": {"a": 5.167, "c": 10.281}, "sites": [["La", "2b", 0, 0, 0], ["Cr", "2c", "1/3", "2/3", 0.25], ["Re", "2d", "2/3", "1/3", 0.25], ["O", "12i", 0.0084, 0.3778, 0.6464]], "relaxed_in": "r²SCAN+U (U = 1 eV on Cr)", "starting_structure": "a calculated one from the Open Quantum Materials Database"}, "ground_state": {"method": "r²SCAN+U", "program": "dft", "energy_above_hull_meV_per_atom": 42, "band_gap_eV": 0.33, "band_gap_with_spin_orbit_eV": 0.29, "magnetic_order": "antiferromagnetic", "kind_of_order_is_decided_in_this_method": false}, "notes_on_the_results": {"notes": ["HSE06 can hold up moments and open a false gap in a compound of a 4d or 5d metal that is really a metal, as many ruthenates and molybdates are.", "HSE06 with spin–orbit coupling isn't set up here for magnets. The change that the coupling makes in r²SCAN+U would leave a gap of 1.44 eV, but what it does to this partly filled shell there needn't hold in HSE06.", "The remaining notes are on the crystal's structure and ground state.", "In its magnetic order, a distortion strains the crystal by up to 1.0% and shifts atoms by up to 0.06 Å, which is averaged out in the structure that is given.", "The ground state's band edges weren't searched for again with spin–orbit coupling, so its gap with that may be too wide."]}, "run_times": {"this_property": ["HSE06 single point with band energies (36 atoms, 16 k-points, bands at 4 k-points, spin-polarised): 2.3 min on 16 vCPUs (Intel Xeon)."]}}